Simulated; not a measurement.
{"formula": "AgAsOF4", "space_group": "P2_1/c", "property": "electric field gradients and quadrupole couplings", "method": {"name": "r²SCAN", "program": "dft", "known_error": "In our tests on 74 crystals, 83 quadrupole couplings of various elements lay typically 10% from the measured ones, and within 25% four times in five, though small ones can be far off."}, "notes": ["The gradients are for atoms at rest. Vzz is the tensor's principal value of largest size. A coupling is the size of eQVzz/h, for the isotope's tabulated quadrupole moment Q (Stone, IAEA, INDC(NDS)-0833, 2021). A site's number counts its element's sites in the structure's order.", "The remaining notes are on the crystal's structure and ground state.", "r²SCAN puts Cu's and Ag's filled d levels too high, so such a compound's gap is typically 1 to 2 eV too narrow, and can close."], "values": {"sites": {"Ag": {"Vzz_1e21_V_per_m2": -4.3, "asymmetry": 0.76}, "As": {"Vzz_1e21_V_per_m2": 5.99, "asymmetry": 0.47, "Vzz_axis": "towards a neighbouring F", "isotope": "75As", "quadrupole_coupling_size_MHz": 45.0, "highest_NQR_line_MHz": 23.3}, "O": {"Vzz_1e21_V_per_m2": -14.0, "asymmetry": 0.65, "isotope": "17O", "quadrupole_coupling_size_MHz": 8.69, "highest_NQR_line_MHz": 2.44}, "F1": {"Vzz_1e21_V_per_m2": 18.2, "asymmetry": 0.22}, "F2": {"Vzz_1e21_V_per_m2": 20.4, "asymmetry": 0.07}, "F3": {"Vzz_1e21_V_per_m2": 18.8, "asymmetry": 0.17}, "F4": {"Vzz_1e21_V_per_m2": 19.0, "asymmetry": 0.12}}}, "structure": {"cell": {"a": 4.94, "b": 6.073, "c": 12.44, "beta": 102.05}, "sites": [["Ag", "4e", 0.121, 0.1441, 0.1387], ["As", "4e", 0.4553, 0.1316, 0.4097], ["O", "4e", 0.3458, 0.1105, 0.5393], ["F", "4e", 0.1716, 0.5262, 0.837], ["F", "4e", 0.2499, 0.1363, 0.8694], ["F", "4e", 0.2693, 0.6861, 0.5356], ["F", "4e", 0.423, 0.6345, 0.2121]], "relaxed_in": "r²SCAN", "starting_structure": "a guess, made by putting other elements into another crystal's structure, and relaxing or resizing it with learned potentials"}, "ground_state": {"method": "r²SCAN", "program": "dft", "energy_above_hull_meV_per_atom": 0, "magnetic_order": "none"}, "notes_on_the_results": {"notes": ["By Löwdin's projections, As's p orbital along the axis of Vzz holds 0.58 electrons, and the two across it 0.60 each on average. These counts move charge from anions to cations, so they compare only between sites with like neighbours, and to about 0.03 electron. In our tests an imbalance of under 0.2 electron followed the gradient poorly."]}, "run_times": {"this_property": ["r²SCAN single point with electric field gradients (28 atoms, 112 k-points): 14 s on 16 vCPUs (AMD EPYC).", "r²SCAN single point (28 atoms, 112 k-points): 22 s on 16 vCPUs (AMD EPYC).", "Together these used 9.6 vCPU-minutes."]}}